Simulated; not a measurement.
{"step": "Al(N(CH3)2)F* → Al(N(CH3)2)* + F*", "face": "RuAl(100)", "about": "Part of a network of reactions for the thermal atomic layer deposition of RuAl on itself. The slab was cut from the crystal at rev-vdW-DF2's lattice (a = 2.993 Å), and is 8.8 Å thick, with its lowest 57% of atoms held and Al outermost. In rev-vdW-DF2 it had the lowest surface energy of 8 endings of 5 low-index faces that aren't polar, each in its smallest cell, at chemical potentials midway between those of the film's equilibria with its two neighbouring solids. In rev-vdW-DF2's tests of this slab with Cl, CO and an adatom, a finer k-mesh than the energies' moved an energy of adsorption by up to 0.02 eV (0.9%), a wider cell (where the site was the same) by 0.02 eV (0.9%), and more held layers by 0.02 eV (1.2%), where the percentages are of those energies' mean size.", "method": "Plane-wave PAW DFT in our DFT code. rev-vdW-DF2 made the structures and vibrations, from starts that learned potentials proposed, and r²SCAN+rVV10, optB88-vdW and RPBE are single points on those structures. optB88-vdW is close kin to rev-vdW-DF2, so their agreement shows little, and RPBE has no dispersion, so it binds large fragments too weakly. A star marks what is adsorbed. Each fragment is alone in its cell on a clean face, where a film that grows is crowded and rough. Energies are electronic, with no zero-point energy unless they say so. The slab is Al48Ru36, with its lowest 48 atoms held, in a cell of 1.07 nm² by 27.5 Å, with a dipole correction. Its k-mesh is 2×2 shifted for structures and 3×3 for energies, which are extrapolated from a Gaussian smearing of 0.2 eV. Each energy had a search for lower electronic states. rev-vdW-DF2's also tested for a magnet, and the other methods have spin only where it found one. Wavenumbers are with the slab held still, so by the reduced mass the stretch of a bond to one of its atoms is too low, by up to about half where that atom is much the lighter. Reactants and products are each at their lowest found, and apart, from runs that aren't among those timed here. Atoms count as bonded within 1.22 times the sum of their covalent radii plus 0.1 Å, and hollows of different stacking aren't told apart.", "search": "The learned potential PET-MAD began 18 scans and 40 guesses with the bonds half made, and refined the lowest, which it also tried at 24 other places. Another learned potential climbed from 32 copies of the lowest tops. DFT tried 2 of the lowest paths, and a lower one may exist. Moves between sites and conformers are taken to be faster than the step. One calculator jumped between all these structures, which is the likely cause of any warning on its trajectory's energy.", "known_errors": ["Against 15 barriers of small molecules on Ru, Rh, Ir and NiAl, derived from measurements (three are those of functionals that match molecular beams, one of them RPBE), the mean absolute error was 0.41 eV (46% of the mean size) in rev-vdW-DF2, 0.50 (55%) in r²SCAN+rVV10, 0.35 (39%) in optB88-vdW and 0.16 (18%) in RPBE. On average rev-vdW-DF2 put the 7 from the gas 0.56 eV (77%) too low, the 5 splittings on the surface 0.29 eV (31%) too low and the 3 recombinations 0.28 eV (22%) too high. In rev-vdW-DF2, 29 differences between them of over 0.2 eV (0.87 on average) were 58% off, and 86% had the right sign. So rev-vdW-DF2 missed our pass mark (0.2 eV and 25%, with differences under 50% off and 85% right in sign). RPBE met it. Trends between faces are barely tested. No measured case had a halogen, a precursor or a large ligand, or was on Mo or a silicide.", "In all 26 whole reactions that were checked against tabulated enthalpies (of metal halides, carbonyls and RuO₄), all four methods put the way from the gaseous precursor to the film too far uphill, by a mean 1.6 to 1.9 eV a molecule (47% to 57% of the mean size). Their spread doesn't show this error, and how it's shared among the steps is unknown.", "A random 162 steps were searched again on PET-MAD alone, about three times as hard and from another seed. In rev-vdW-DF2 its top was over 0.1 eV lower (about 14% of a typical barrier) in 24, and that much higher in 11. Only 10 of the lower ones were converged saddles that lead to the products, and those were at most 0.5 eV lower.", "As a test of the program alone, VASP made r²SCAN+rVV10 single points on the same structures for 1099 steps of smaller fragments without spin. Its barriers differed from our DFT code's by a mean 0.004 eV (0.6% of their mean size), and by at most 0.03."], "outcome": "The top is a saddle that was converged on DFT's forces, with a negative curvature along its mode. DFT relaxations from its two sides gave the structures before and after it. Those could stop at 0.05 eV/Å, so either may be a shelf and no true minimum.", "top_above_the_reactants_eV": {"rev-vdW-DF2": 0.79, "r²SCAN+rVV10": 0.97, "optB88-vdW": 0.77, "RPBE": 0.7, "range": "0.27 eV, 33% of their mean size (0.20 eV without RPBE)"}, "reaction_energy_eV": {"rev-vdW-DF2": 0.37, "r²SCAN+rVV10": 0.55, "optB88-vdW": 0.35, "RPBE": 0.18, "range": "0.37 eV, 102% of their mean size (0.20 eV without RPBE)", "signs": "agree"}, "rates": {"about": "By transition-state theory, at kT/h over the highest in free energy of the top and the two sides, with no tunnelling, diffusion or count of equivalent paths. Where two fragments meet, a constant is per site, and is to be multiplied by both coverages. The adsorbate's atoms vibrate harmonically on a rigid slab, with imaginary modes and those under 50 cm⁻¹ raised to that, which understates the entropy of what is loosely bound.", "°C": [200, 300, 400], "forward": {"rev-vdW-DF2_zero_point_change_to_the_top_eV": -0.03, "rev-vdW-DF2_prefactor_over_the_top_at_300_°C_per_s": "1.3e+13", "log10_rate_constant_per_s": {"rev-vdW-DF2": [5.0, 6.5, 7.5], "r²SCAN+rVV10": [3.1, 4.9, 6.1], "optB88-vdW": [5.2, 6.6, 7.6], "RPBE": [5.9, 7.2, 8.1], "range": [2.8, 2.3, 2.0], "range_without_RPBE": [2.1, 1.7, 1.5]}}, "backward": {"rev-vdW-DF2_zero_point_change_to_the_top_eV": -0.01, "rev-vdW-DF2_prefactor_over_the_top_at_300_°C_per_s": "2.2e+12", "log10_rate_constant_per_s": {"rev-vdW-DF2": [7.9, 8.7, 9.3], "r²SCAN+rVV10": [8.0, 8.8, 9.3], "optB88-vdW": [8.0, 8.8, 9.3], "RPBE": [6.8, 7.8, 8.5], "range": [1.2, 1.0, 0.8], "range_without_RPBE": [0.1, 0.1, 0.0]}}}, "in_rev-vdW-DF2": {"apart": {"Al(N(CH3)2)F*": "Al to 4 Al and 1 Ru; N to 1 Al; F to 1 Al", "Al(N(CH3)2)*": "Al to 4 Al; N to 1 Al", "F*": "F to 1 Al"}, "along_the_path": {"before": {"eV_against_the_top_on_the_structures_mesh": -0.81, "parting_Al1–F11_Å": 1.89, "bonded": "Al to 4 Al and 1 Ru; N to 1 Al; F to 1 Al"}, "top": {"eV_against_the_top_on_the_structures_mesh": 0.0, "parting_Al1–F11_Å": 3.48, "bonded": "Al to 4 Al and 1 Ru; N to 1 Al; F to 2 Al"}, "after": {"eV_against_the_top_on_the_structures_mesh": -0.04, "parting_Al1–F11_Å": 3.77, "bonded": "Al to 4 Al and 1 Ru; N to 1 Al; F to 2 Al"}}, "at_the_top": {"bonds_to_the_slab_Å": {"Al1–Al(s)": [2.6, 2.73, 2.85, 3.14], "Al1–Ru(s)": [3.0], "N6–Al(s)": [2.0], "F11–Al(s)": [1.82, 2.27]}, "own_bonds_Å": {"Al1–N6": 2.02, "C2–N6": 1.48, "N6–C7": 1.48}, "bader_charge_e": -1.43, "bader_charges_e": {"Al1": 0.47, "C2": 0.29, "N6": -1.51, "C7": 0.3, "F11": -0.95}, "work_function_eV": {"clean": 3.36, "with_it": 3.64}, "d_band_centre_of_the_bonded_atoms_when_clean_eV": -1.24, "largest_move_of_a_slab_atom_Å": 0.25, "wavenumbers_cm-1": "103i 88 93 116 150 158 186 201 224 247 261 305 400 433 478 892 1022 1071 1096 1132 1203 1380 1408 1416 1432 1435 1447 2870 2879 2933 2938 2997 3006", "structure_Å": "Al1 0.00 0.00 1.88; C2 1.16 -2.43 2.97; H3 1.11 -2.06 4.01; H4 2.07 -2.04 2.51; H5 1.22 -3.53 3.00; N6 -0.03 -2.00 2.21; C7 -1.23 -2.47 2.92; H8 -2.15 -2.13 2.41; H9 -1.25 -3.57 2.96; H10 -1.25 -2.08 3.96; F11 -3.47 0.00 1.59; Ru(s) -0.36 -0.22 -1.09; Al(s) 1.85 0.26 0.07; Al(s) -2.54 -0.55 0.12; Al(s) 0.04 -2.33 0.24; Al(s) -0.78 1.91 0.08; Al(s) -4.81 0.98 0.05"}}, "run_times": ["a search for a fragment's poses with the learned potential PET-MAD (95 atoms): 521 s on 16 vCPUs (AMD EPYC).", "a search for a step's saddles with the learned potential PET-MAD (95 atoms): 609 s on 16 vCPUs (AMD EPYC).", "rev-vdW-DF2 search for a saddle and its ends in our DFT code, with the learned potential PET-MAD choosing the steps, 2 runs (95 atoms): 384 to 397 s each on 16 vCPUs (AMD EPYC).", "rev-vdW-DF2 relaxation of a slab in our DFT code (84 atoms): 28 s on 16 vCPUs (AMD EPYC).", "rev-vdW-DF2 single point on a slab in our DFT code, with a search for lower electronic states, 3 runs (84 to 95 atoms): 16 to 676 s each on 16 vCPUs (AMD EPYC, Intel Xeon).", "r²SCAN+rVV10 single point on a slab in our DFT code, with a search for lower electronic states, 2 runs (84 to 95 atoms): 105 to 196 s each on 16 vCPUs (AMD EPYC, Intel Xeon).", "optB88-vdW single point on a slab in our DFT code, with a search for lower electronic states, 2 runs (84 to 95 atoms): 30 to 101 s each on 16 vCPUs (AMD EPYC).", "RPBE single point on a slab in our DFT code, with a search for lower electronic states, 2 runs (84 to 95 atoms): 25 to 91 s each on 16 vCPUs (AMD EPYC, Intel Xeon).", "searches for saddles and their ends with a learned potential, and not DFT (95 atoms): 13 s on one shared H100.", "rev-vdW-DF2 force constants of an adsorbate by finite differences in our DFT code, 2 runs (95 atoms): 363 to 580 s each on 16 vCPUs (AMD EPYC, Intel Xeon)."]}